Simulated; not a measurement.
{"formula": "TiFeC", "space_group": "P-62m", "property": "electric field gradients and quadrupole couplings", "method": {"name": "r²SCAN", "program": "dft", "known_error": "In our tests on 74 crystals, none a known magnet or with a U, 83 quadrupole couplings lay typically 10% from the measured ones, but small ones can be far off, and in four salts with nearly degenerate d orbitals Fe's Mössbauer splittings were mostly 1.6 to 3 times too large."}, "notes": ["The gradients are for atoms at rest. Vzz is the tensor's principal value of largest size. A coupling is the size of eQVzz/h, for the isotope's tabulated quadrupole moment Q (Stone, IAEA, INDC(NDS)-0833, 2021). A site's number counts its element's sites in the structure's order.", "The remaining notes are on the crystal's structure and ground state.", "r²SCAN puts the magnetic metals Cr, Fe and Co too low in energy beside many of their compounds, so one that has been made can seem unstable, most of all where that element is among its competing phases.", "A non-collinear magnetic order, of which none was calculated, may be lower.", "r²SCAN can give a metal moments that are too large, or that the real one lacks, and can choose the wrong order."], "caution": "Some of these results are doubtful; see the notes after them.", "values": {"sites": {"Ti": {"Vzz_1e21_V_per_m2": 0.68, "asymmetry": 0.86, "Vzz_axis": "at right angles to c", "isotope": "49Ti", "quadrupole_coupling_size_MHz": 4.08, "highest_NQR_line_MHz": 0.804}, "Fe": {"Vzz_1e21_V_per_m2": -1.41, "asymmetry": 0.53}, "C1": {"Vzz_1e21_V_per_m2": -0.31, "asymmetry": 0.14}, "C2": {"Vzz_1e21_V_per_m2": -1.38, "asymmetry": 0.08}}}, "structure": {"cell": {"a": 5.729, "c": 3.033}, "sites": [["Ti", "3f", 0.4109, 0, 0], ["Fe", "3g", 0.7554, 0, 0.5], ["C", "1a", 0, 0, 0], ["C", "2d", "1/3", "2/3", 0.5]], "relaxed_in": "r²SCAN", "starting_structure": "a calculated one from the Open Quantum Materials Database"}, "ground_state": {"method": "r²SCAN", "program": "dft", "energy_above_hull_meV_per_atom": 260, "magnetic_order": "antiferromagnetic"}, "notes_on_the_results": {"notes": ["At Fe, C1 and C2, a coarser mesh of k-points may change the gradient by up to a quarter, or by 0.04 × 10²¹ V/m² where it is small.", "The gradients are those of the magnetic state, whose order, uneven filling of the orbitals or slight distortion can give a site a gradient or an asymmetry that the structure's symmetry forbids. Where it makes a site's atoms differ, the largest is given. Vzz runs from −0.45 to +0.68 at Ti and from −1.41 to −0.72 at Fe. An NQR line leaves out the hyperfine field of that order, which would split it.", "Where the asymmetry is near 1, Vzz's sign and axis say little."]}, "run_times": {"this_property": ["r²SCAN single point with electric field gradients, 2 runs (18 atoms, spin-polarised): 80 s (504 k-points) and 2.3 min (1,120 k-points) on 16 vCPUs (AMD EPYC)."]}}